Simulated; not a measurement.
{"formula": "Lu3InN", "space_group": "Pm-3m", "property": "electric field gradients and quadrupole couplings", "method": {"name": "r²SCAN", "program": "dft", "known_error": "In our tests on 74 crystals, 83 quadrupole couplings of various elements lay typically 10% from the measured ones, and within 25% four times in five, though small ones can be far off."}, "notes": ["The gradients are for atoms at rest. Vzz is the tensor's principal value of largest size. A coupling is the size of eQVzz/h, for the isotope's tabulated quadrupole moment Q (Stone, IAEA, INDC(NDS)-0833, 2021).", "Spin–orbit coupling is left out, which can move the gradients at and beside Lu and In. In our tests it moved some heavy elements' by next to nothing, and Bi's in Bi₂Se₃ by over half."], "values": {"sites": {"Lu": {"Vzz_1e21_V_per_m2": -36.0, "asymmetry": 0.0, "Vzz_axis": "along ⟨100⟩ (towards a neighbouring N)", "isotope": "175Lu", "quadrupole_coupling_size_MHz": 3037, "highest_NQR_line_MHz": 651}, "In": {"Vzz_1e21_V_per_m2": 0.0}, "N": {"Vzz_1e21_V_per_m2": 0.0}}}, "structure": {"cell": {"a": 4.656}, "sites": [["Lu", "3c", 0, 0.5, 0.5], ["In", "1a", 0, 0, 0], ["N", "1b", 0.5, 0.5, 0.5]], "relaxed_in": "r²SCAN", "starting_structure": "a measured one from the Crystallography Open Database"}, "ground_state": {"method": "r²SCAN", "program": "dft", "energy_above_hull_meV_per_atom": 0, "magnetic_order": "none"}, "notes_on_the_results": {"notes": ["Among the atoms of Lu, Vzz lies along 3 different directions."]}, "run_times": {"this_property": ["r²SCAN single point with electric field gradients, 2 runs (5 atoms): 12 s (2,048 k-points) and 18 s (4,000 k-points) on 4 vCPUs (AMD EPYC)."]}}